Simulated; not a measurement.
{"formula": "ZnGaAlTeSe3", "space_group": "P1", "property": "piezoelectric response", "method": {"name": "r²SCAN+rVV10, from the Berry phases and stresses of strained cells, the Born charges and the vibrations at Γ, at 0 K, with the response to a field in r²SCAN", "program": "dft", "known_error": "In our tests of r²SCAN on three crystals like wurtzite, d₃₃ was 2 to 20% from the measured one, and a soft crystal's coefficients, or those whose electrons' and atoms' parts largely cancel, can be much further off."}, "notes": ["The coefficients are the independent ones of one domain, in Voigt's notation, with x along a and y in the plane of a and b. e is for a held strain, and d for a free crystal. Both change sign in the inverted crystal.", "The values leave out spin–orbit coupling.", "The remaining notes are on the crystal's structure and ground state.", "The gap in r²SCAN+rVV10 is typically 20 to 30% too narrow, by our tests.", "With spin–orbit coupling a gap in r²SCAN+rVV10 is usually too narrow, so it needn't be nearer the real one than the gap without."], "caution": "Some of these results are doubtful; see the notes after them.", "structure": {"cell": {"a": 5.646, "b": 5.669, "c": 6.771, "alpha": 113.42, "beta": 113.74, "gamma": 91.04}, "sites": [["Zn", "1a", 0, 0, 0], ["Ga", "1a", 0.2261, 0.7413, 0.4876], ["Al", "1a", 0.4832, 0.518, 0.0021], ["Te", "1a", 0.6199, 0.1418, 0.7199], ["Se", "1a", 0.1025, 0.6117, 0.7395], ["Se", "1a", 0.3775, 0.3831, 0.257], ["Se", "1a", 0.8571, 0.8846, 0.2559]], "relaxed_in": "r²SCAN+rVV10", "starting_structure": "a calculated one from the Open Quantum Materials Database"}, "values": {"largest_longitudinal_e_C_per_m2": 0.15, "largest_longitudinal_d_pC_per_N": 1.9, "largest_shear_d_pC_per_N": 2.9, "size_of_hydrostatic_d_pC_per_N": 0.5, "largest_longitudinal_g_mV_m_per_N": 23.2, "largest_thickness_coupling_k2_percent": 0.3, "largest_shear_thickness_coupling_k2_percent": 0.3, "largest_clamped_film_e31f_C_per_m2": 0.1, "largest_harvesting_figure_GPa": 0.11, "e_C_per_m2": {"e11": -0.04, "e12": -0.03, "e13": -0.02, "e14": 0.07, "e15": 0.04, "e16": -0.01, "e21": -0.01, "e22": -0.02, "e23": 0.01, "e24": 0.0, "e25": 0.07, "e26": -0.01, "e31": 0.01, "e32": 0.0, "e33": 0.0, "e34": -0.01, "e35": -0.02, "e36": 0.09}, "d_pC_per_N": {"d11": -0.7, "d12": -0.1, "d13": 0.3, "d14": 1.8, "d15": 1.0, "d16": -0.3, "d21": -0.1, "d22": -0.4, "d23": 0.5, "d24": 0.1, "d25": 2.0, "d26": -0.4, "d31": 0.1, "d32": -0.3, "d33": 0.0, "d34": -0.4, "d35": -0.6, "d36": 2.6}}, "ground_state": {"method": "r²SCAN+rVV10", "program": "dft", "energy_above_hull_meV_per_atom": 29, "magnetic_order": "none"}, "notes_on_the_results": {"notes": ["Elastic constants, with the atoms free and no field: C₁₁ = 65.4, C₁₂ = 31.7, C₁₃ = 35.4, C₂₂ = 63.5, C₂₃ = 35.1, C₃₃ = 68.5, C₄₄ = 37.4, C₅₅ = 37.3 and C₆₆ = 35.8 GPa, among others.", "The longitudinal e is largest in size along (x, y, z) = (−0.67, −0.51, 0.54), at +0.15 C/m². Of that, −0.56 comes from the electrons with the atoms held, and +0.71 from the atoms' shifts.", "A plate's most nearly longitudinal thickness vibration has a coupling k² of up to 0.3%, with the plate's normal along (x, y, z) = (−0.71, −0.50, 0.51). Along it, the static permittivity with the cell held is 9.4, and the stiffness against stretching is 100 GPa. A shear thickness vibration's k² is up to 0.3%, with the normal along (x, y, z) = (−0.04, −0.70, 0.71). Its motion is along (x, y, z) = (1.00, −0.06, 0.04), with an e of 0.10 C/m² in size and a stiffness at zero field of 35.6 GPa. The static permittivity along that normal is 9.5.", "In a film that its substrate holds in the plane, the transverse coefficient e₃₁,f, which is the charge on its faces for a stretch in the plane, is up to 0.10 C/m² in size, with the film's normal along (x, y, z) = (−0.02, 0.00, 1.00). With that normal, e₃₁,f is +0.10 C/m² for a stretch along (x, y, z) = (0.74, 0.67, 0.02), against −0.09 for one across that. Of the +0.10, −0.53 comes from the electrons with the atoms held, and +0.63 from the atoms' shifts. The harvesting figure e₃₁,f²/ε is up to 0.11 GPa, with the normal along (x, y, z) = (−0.02, 0.00, 1.00), where the film's relative permittivity is 9.9.", "In size, the largest longitudinal d is 1.9 pC/N, along (x, y, z) = (−0.69, −0.51, 0.51). The largest voltage coefficient g of a plate with electrodes on its faces, which is d over the free crystal's permittivity, both along its normal, is 23.2 mV m/N, along (x, y, z) = (−0.69, −0.52, 0.50). The largest shear coefficient of any cut is 2.9 pC/N in size, with the field along (x, y, z) = (−0.09, −0.66, 0.74), and the shear in a plane that contains the field. The hydrostatic coefficient, which is the polarisation that an equal pressure on all sides gives, is 0.5 pC/N in size.", "The electrons' and the atoms' parts largely cancel, so e and the figures that follow from it are rough."]}, "run_times": {"this_property": ["r²SCAN+rVV10 finite-difference Γ-point phonons with their ground state (7 atoms, 100 k-points): 4.1 min on 16 vCPUs (Intel Xeon).", "r²SCAN DFPT permittivity and Born charges with their ground state (7 atoms, 100 k-points, further k-points of its own for the field's response): 60 s on 16 vCPUs (AMD EPYC).", "r²SCAN+rVV10 single point with Berry-phase polarisation, 13 runs (7 atoms, 100 k-points): 29 to 36 s each on 4 vCPUs (Intel Xeon), summing to 7.1 min.", "Together these used 1.8 vCPU-hours."]}}